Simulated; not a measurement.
{"title": "CH₃* + H* → CH₄(g), at the two atoms of one dimer (Ge–CH₃ and Ge–H) on otherwise H-covered Si(001)-2×1", "sort": "recombinative desorption", "process": "epitaxy on Si from the vapour, or its doping, pretreatment or contamination", "equation": "CH₃* + H* → CH₄(g)", "surface": "H-covered Si(001)-2×1: rows of dimers, eight to a cell. Each dangling bond bears H, except at the reacting site. The site is the two atoms of one dimer (Ge and Ge), of which the first bears CH₃ and the second H. In the equation, * marks a group on the surface.", "series": [{"series": "recombinative desorption, as the reaction changes (crystal: Si; face: (001)-2×1; cover of the other sites: H; site: the two atoms of one dimer; site's atoms: Ge and Ge)", "what_changes": "the reaction", "here": "CH₃* + H* → CH₄(g), at the two atoms of one dimer (Ge–CH₃ and Ge–H)"}, {"series": "recombinative desorption, as the site's atoms change (reaction: CH₃* + H* → CH₄(g); crystal: Si; face: (001)-2×1; cover of the other sites: H; site: the two atoms of one dimer)", "what_changes": "the site's atoms", "here": "at the two atoms of one dimer (Ge–CH₃ and Ge–H)"}, {"series": "recombinative desorption, as the cover of the other sites changes (reaction: CH₃* + H* → CH₄(g); crystal: Si; face: (001)-2×1; at the two atoms of one dimer (Ge–CH₃ and Ge–H))", "what_changes": "the cover of the other sites", "here": "H"}, {"series": "recombinative desorption, as the face changes (reaction: CH₃* + H* → CH₄(g); crystal: Si; cover of the other sites: H; site's atoms: Ge and Ge)", "what_changes": "the face", "here": "(001)-2×1, at the two atoms of one dimer (Ge–CH₃ and Ge–H)"}, {"series": "recombinative desorption, as the site changes (reaction: CH₃* + H* → CH₄(g); crystal: Si; face: (001)-2×1; cover of the other sites: H; site's atoms: Ge and Ge)", "what_changes": "the site", "here": "at the two atoms of one dimer (Ge–CH₃ and Ge–H)"}], "method": {"slab": "The slab has 7 atomic layers, and was built at the bulk's r²SCAN+rVV10 lattice constants. Its lowest two layers are held, as is the underside's ending of H. The top's reconstruction and cover were chosen, and weren't tested against others. For this record DFT relaxed all but the 64 held atoms of the slab's 163 (Ge₂Si₁₁₀CH₅₀), in a periodic cell of 15.37 by 15.37 Å at 90° (2.36 nm²) that is 25 Å high.", "dft": "Plane-wave PAW DFT in our DFT code, with a cutoff of 510 eV (around which the plane waves fade out), the single k-point (0.25, 0.25), Gaussian smearing of 0.02 eV and a dipole correction. Each gas is one molecule in a box, at the same cutoff. Structures were converged on r²SCAN+rVV10's own forces, to 0.03 eV/Å unless a doubt says otherwise, by our optimiser, in which a learned potential only chooses the next point. Each energy is then a single point with a search for lower electronic states, magnetic ones included. The values in HSE06-D3(BJ), rev-vdW-DF2, RPBE and ωB97M-V are such single points on r²SCAN+rVV10's structures, and not those methods' own minima or saddles. RPBE has no dispersion term, so can put a state that dispersion binds, as it does a large adsorbed molecule, far too high.", "search": "Paths were searched with the potential PET-MAD (PET-MAD-S 1.6, learned from r²SCAN without spin), with D3(BJ) added. From 2 choices of reacting atoms it relaxed 189 poses with the bonds half made, tried to climb from 2 of them to saddles, and drove the bonds from 20 other starts, and found 20 paths, repeats included. One of the lowest paths was then tried in DFT. Each saddle has a negative curvature in DFT, and was followed down on both sides. A lower path, or another reaction altogether, may exist.", "clusters": "A value “on a cluster” is the slab's in ωB97M-V, plus the named method's less ωB97M-V's on CH16Ge2Si7, which is cut from each structure around the reacting atoms, with H on its 12 cut bonds. A gas is its own cluster. Those runs are our DFT code's, all-electron and scalar-relativistic, with the functionals in x2c-TZVPPall with added diffuse functions, and with no counterpoise correction. CCSD(T) is on restricted Hartree–Fock orbitals, with a frozen core and frozen natural orbitals, in x2c-TZVPPall, and MP2 adds the step to x2c-QZVPPall with diffuse functions, without extrapolating. Whatever the cluster leaves out, such as most of a molecule's binding by dispersion, stays the hybrid's. As a test of the cut, the change from r²SCAN+rVV10 to ωB97M-V in the barrier differs by 0.03 eV between cluster and slab, or 1% of that value.", "zero_point_terms": "They are harmonic, from the vibrations of 11 atoms at and around the reacting bonds, with all the others held. Each is for r²SCAN+rVV10's own states, and needn't suit a method whose value is between others.", "warnings": "The optimiser's points go through the program's interface for dynamics, which can warn of a trajectory's energy whenever the search jumps to an unrelated structure. A real change of electronic state at a given structure shows against its single point, and is then listed as a doubt."}, "known_errors": ["This sort of step missed our check against measurements. Against 6 measured barriers to the desorption of H₂ from Si, Ge and diamond, and of HCl and HBr from Ge, with zero-point terms added and the lowest of our mechanisms for each, r²SCAN+rVV10 was off by 0.33 eV on average (15% of their mean size), and too high in 4. On the same structures the error was 0.34 eV (15%) in HSE06-D3(BJ), 0.43 eV (19%) in rev-vdW-DF2, 0.49 eV (21%) in RPBE. Of 8 differences over 0.3 eV between those cases, r²SCAN+rVV10 had the right sign in 8, and was off by 0.63 eV (39%) on average. Most of the references rest on desorption peaks with an assumed prefactor, and are uncertain by about 15%. The largest misses, on diamond, are each for one mechanism. ", "In 94 random steps of this kind, a second search with two to four times the tries found a path more than 0.1 eV lower, or one with no barrier, in 6, where barriers averaged 1.0 eV. Six slower ones hadn't ended, and neither search can find a mechanism that wasn't among its routes.", "On our structures, mostly of non-metals, VASP's single points repeated 133 of r²SCAN+rVV10's barriers to 0.008 eV on average (1% of their mean size), and 159 reaction energies to 0.012 eV (1%). A finer k-mesh moved such values by under 0.01 eV on average (under 1%), and by 0.17 eV at most.", "Energies are electronic ones, extrapolated to no smearing, with no zero-point, thermal or entropy terms and no spin–orbit coupling. They hold for this slab and coverage, and the slab's size wasn't varied for this case."], "reacting_bonds": {"site_and_mechanism": "the two groups join and leave", "bonds_to_form": ["C160–H159"], "bonds_to_break": ["Ge11–C160", "Ge12–H159"]}, "outcome": "One saddle was found on the path.", "values": [{"quantity": "barrier", "definition": "The energy of the saddle less that of the surface before the step.", "eV": {"r²SCAN+rVV10": 2.47, "CCSD(T) on a cluster": 2.74, "HSE06-D3(BJ)": 2.51, "rev-vdW-DF2": 2.26, "RPBE": 2.3, "ωB97M-V": 2.8}, "agreement": "The slab's 4 methods with dispersion span 0.54 eV, or 22% of r²SCAN+rVV10's value.", "zero_point_term_to_add_eV": {"r²SCAN+rVV10": -0.1}}, {"quantity": "reverse barrier", "definition": "The energy of the saddle less that of the path's end.", "eV": {"r²SCAN+rVV10": 1.47, "CCSD(T) on a cluster": 1.67, "HSE06-D3(BJ)": 1.55, "rev-vdW-DF2": 1.56, "RPBE": 1.67, "ωB97M-V": 1.71}, "agreement": "The slab's 4 methods with dispersion span 0.24 eV, or 16% of r²SCAN+rVV10's value.", "zero_point_term_to_add_eV": {"r²SCAN+rVV10": -0.13}}, {"quantity": "reaction energy", "definition": "The energy of the products apart less that of the surface before the step. It's negative where the step releases energy. The surface after is the lowest of 3 relaxed forms.", "eV": {"r²SCAN+rVV10": 1.18, "CCSD(T) on a cluster": 1.26, "HSE06-D3(BJ)": 1.18, "rev-vdW-DF2": 0.87, "RPBE": 0.54, "ωB97M-V": 1.32}, "agreement": "The slab's 4 methods with dispersion agree on the sign, and span 0.45 eV, or 38% of r²SCAN+rVV10's value. RPBE, without dispersion, has the same sign as r²SCAN+rVV10.", "zero_point_term_to_add_eV": {"r²SCAN+rVV10": 0.01}}, {"quantity": "reaction energy before anything leaves", "definition": "The energy of the path's end less that of the surface before the step.", "eV": {"r²SCAN+rVV10": 1.0, "CCSD(T) on a cluster": 1.07, "HSE06-D3(BJ)": 0.96, "rev-vdW-DF2": 0.7, "RPBE": 0.63, "ωB97M-V": 1.09}, "agreement": "The slab's 4 methods with dispersion agree on the sign, and span 0.39 eV, or 39% of r²SCAN+rVV10's value. RPBE, without dispersion, has the same sign as r²SCAN+rVV10.", "zero_point_term_to_add_eV": {"r²SCAN+rVV10": 0.03}}, {"quantity": "desorption energy of what leaves", "definition": "The energy of the products apart less that of the path's end. It includes the surface's relaxation afterwards, and no barrier to it was searched for.", "eV": {"r²SCAN+rVV10": 0.18, "CCSD(T) on a cluster": 0.19, "HSE06-D3(BJ)": 0.22, "rev-vdW-DF2": 0.17, "RPBE": -0.09, "ωB97M-V": 0.23}, "agreement": "The slab's 4 methods with dispersion agree on the sign, and span 0.06 eV, or 33% of r²SCAN+rVV10's value. RPBE, without dispersion, has the opposite sign to r²SCAN+rVV10.", "zero_point_term_to_add_eV": {"r²SCAN+rVV10": -0.03}}], "rate_constants": {"about": "log₁₀ of rates in s⁻¹ over one saddle at one site, by harmonic transition-state theory. Each takes its method's energies, and r²SCAN+rVV10's quantum vibrations of the atoms that the zero-point terms cover, with those under 50 cm⁻¹ raised to that. The spread is that of the methods with dispersion. It isn't the whole error, since tunnelling, other paths, anharmonic motion and the other atoms' entropy are left out. None is given where a barrier is too low for the theory, or from a molecule that the method binds by under 3kT. They haven't been checked against measurements, and aren't rates of growth or etching.", "tables": [{"of": "From the surface before the step over the saddle.", "rates": [{"celsius": 400, "log10_per_second": {"r²SCAN+rVV10": -4.6, "CCSD(T) on a cluster": -6.6, "HSE06-D3(BJ)": -4.8, "rev-vdW-DF2": -2.9, "RPBE": -3.3, "ωB97M-V": -7.0}, "spread_in_decades": 4.1}, {"celsius": 600, "log10_per_second": {"r²SCAN+rVV10": -0.4, "CCSD(T) on a cluster": -2.0, "HSE06-D3(BJ)": -0.6, "rev-vdW-DF2": 0.8, "RPBE": 0.6, "ωB97M-V": -2.3}, "spread_in_decades": 3.1}, {"celsius": 800, "log10_per_second": {"r²SCAN+rVV10": 2.2, "CCSD(T) on a cluster": 1.0, "HSE06-D3(BJ)": 2.0, "rev-vdW-DF2": 3.2, "RPBE": 3.0, "ωB97M-V": 0.7}, "spread_in_decades": 2.5}, {"celsius": 1000, "log10_per_second": {"r²SCAN+rVV10": 4.0, "CCSD(T) on a cluster": 2.9, "HSE06-D3(BJ)": 3.9, "rev-vdW-DF2": 4.9, "RPBE": 4.7, "ωB97M-V": 2.7}, "spread_in_decades": 2.2}]}, {"of": "Backwards from the path's end over the saddle. The molecule can desorb instead, so this doesn't rank gases by how readily they react.", "rates": [{"celsius": 400, "log10_per_second": {"r²SCAN+rVV10": null, "CCSD(T) on a cluster": null, "HSE06-D3(BJ)": 0.0, "rev-vdW-DF2": null, "RPBE": null, "ωB97M-V": -1.2}}]}]}, "states": {"about": "All of these are r²SCAN+rVV10's, unless a key names another method. An atom's number is its place in the cell, and a bonded neighbour is any atom within about 1.3 times the sum of the covalent radii, which at a saddle can be a mere contact. Energies count from the surface before the step, with any arriving gas far away. An imaginary wavenumber is from DFT's curvature along a direction that the optimiser's model gave, so its size is a lower limit. Stiff vibrations are the harmonic ones above 1300 cm⁻¹, of the atoms around the reacting bonds alone. Bader's charges are left out where their basins were doubtful, and on a slab with covalent bonds between like atoms, where their signs can mislead. Löwdin's are on another scale, and are too positive by the electrons that their orbitals miss, as their mean shows. A slab's gap and edges are those of the whole thin slab at its k-points, surface states and underside included, so they aren't the material's own. Those points omit Γ, so they can overstate even the slab's gap, and serve only to compare states. Where a molecule has no bound empty level, its LUMO is a state of its box. The dipole is the whole cell's, and is positive where its positive end is on top.", "in_order": [{"state": "the surface before the step", "is": "a minimum", "energy_eV": 0.0, "lengths_Å": {"C160–H159": 3.82, "Ge11–C160": 1.97, "Ge12–H159": 1.54}, "stiff_vibrations_per_cm": [1451, 1452, 2053, 3034, 3127, 3133], "bonded_neighbours_Å": {"Ge11": "C160 1.97, Si23 2.40, Si27 2.40, Ge12 2.50", "Ge12": "H159 1.54, Si28 2.39, Si24 2.39, Ge11 2.50", "H159": "Ge12 1.54", "C160": "H162 1.09, H163 1.09, H161 1.09, Ge11 1.97"}, "loewdin_charges_e": {"Ge11": 0.25, "Ge12": 0.03, "H159": -0.02, "C160": -0.67, "mean of all atoms": 0.04}, "gap_eV": {"r²SCAN+rVV10": 1.98, "HSE06-D3(BJ)": 2.44}, "band_edges_from_the_vacuum_eV": {"r²SCAN+rVV10": {"highest_filled": -5.29, "lowest_empty": -3.3}, "HSE06-D3(BJ)": {"highest_filled": -5.54, "lowest_empty": -3.1}}, "dipole_e_Å": 0.31}, {"state": "the path's start", "is": "a minimum", "energy_eV": 0.0, "lengths_Å": {"C160–H159": 3.82, "Ge11–C160": 1.97, "Ge12–H159": 1.54}}, {"state": "the saddle", "is": "a saddle", "energy_eV": 2.47, "lengths_Å": {"C160–H159": 1.48, "Ge11–C160": 2.21, "Ge12–H159": 1.95}, "angles_deg": {"Ge11–C160–H159": 53, "Ge12–H159–C160": 172}, "imaginary_wavenumber_per_cm": 1319, "stiff_vibrations_per_cm": [1374, 1431, 1461, 3014, 3097, 3148], "bonded_neighbours_Å": {"Ge11": "H159 1.77, C160 2.21, Si23 2.38, Si27 2.38, Ge12 2.58", "Ge12": "H159 1.95, Si28 2.43, Si24 2.43, Ge11 2.58", "H159": "Ge11 1.77, Ge12 1.95", "C160": "H161 1.09, H163 1.09, H162 1.09, Ge11 2.21"}, "loewdin_charges_e": {"Ge11": 0.24, "Ge12": -0.23, "H159": 0.19, "C160": -0.65, "mean of all atoms": 0.04}, "gap_eV": {"r²SCAN+rVV10": 1.83, "HSE06-D3(BJ)": 2.21}, "dipole_e_Å": 0.38}, {"state": "the path's end", "is": "a minimum", "energy_eV": 1.0, "lengths_Å": {"C160–H159": 1.09, "Ge11–C160": 3.34, "Ge12–H159": 3.9}, "bonded_neighbours_Å": {"Ge11": "Si27 2.38, Si23 2.38, Ge12 2.48", "Ge12": "Si24 2.47, Si28 2.47, Ge11 2.48", "H159": "C160 1.09", "C160": "H161 1.09, H163 1.09, H162 1.09, H159 1.09"}, "loewdin_charges_e": {"Ge11": 0.2, "Ge12": -0.17, "H159": 0.2, "C160": -0.64, "mean of all atoms": 0.04}, "gap_eV": {"r²SCAN+rVV10": 1.32, "HSE06-D3(BJ)": 1.74}, "dipole_e_Å": 0.23}, {"state": "the surface after the step", "is": "a minimum", "bonded_neighbours_Å": {"Ge11": "Si23 2.38, Si27 2.38, Ge12 2.47", "Ge12": "Si24 2.47, Si28 2.47, Ge11 2.47"}, "loewdin_charges_e": {"Ge11": 0.19, "Ge12": -0.16, "mean of all atoms": 0.04}, "gap_eV": {"r²SCAN+rVV10": 1.22, "HSE06-D3(BJ)": 1.64}, "band_edges_from_the_vacuum_eV": {"r²SCAN+rVV10": {"highest_filled": -5.28, "lowest_empty": -4.05}, "HSE06-D3(BJ)": {"highest_filled": -5.47, "lowest_empty": -3.83}}, "dipole_e_Å": 0.16}, {"state": "the leaving gas", "is": "a molecule of CH₄", "lengths_Å": {"C160–H159": 1.09}, "bonded_neighbours_Å": {"H159": "C160 1.09", "C160": "H161 1.09, H159 1.09, H162 1.09, H163 1.09"}, "loewdin_charges_e": {"H159": 0.21, "C160": -0.65, "mean of all atoms": 0.04}, "homo_lumo_gap_eV": {"r²SCAN+rVV10": 9.73, "HSE06-D3(BJ)": 10.18}}]}, "structures": {"about": "Positions in Å of the reacting groups and the atoms that hold them, with the vacuum along +z. The slab is periodic in its plane, so two bonded atoms may be printed a cell apart. The minima and saddles are r²SCAN+rVV10's.", "the path's start": "Ge11 8.35 7.69 15.06; Ge12 10.84 7.69 15.03; Si23 7.79 5.75 13.77; Si24 11.43 5.74 13.77; Si27 7.79 9.63 13.77; Si28 11.43 9.63 13.77; H159 11.41 7.69 16.46; C160 7.62 7.69 16.89; H161 7.95 8.58 17.41; H162 6.53 7.67 16.84; H163 7.98 6.81 17.42", "the saddle": "Ge11 8.51 7.69 14.78; Ge12 11.04 7.69 15.28; Si23 7.79 5.67 13.73; Si24 11.42 5.79 13.80; Si27 7.79 9.70 13.73; Si28 11.42 9.58 13.80; H159 9.39 7.68 16.32; C160 8.04 7.70 16.93; H161 8.24 8.64 17.45; H162 6.97 7.63 16.73; H163 8.33 6.84 17.54", "the path's end": "Ge11 8.74 7.69 14.66; Ge12 11.11 7.69 15.39; Si23 7.79 5.70 13.74; Si24 11.43 5.82 13.81; Si27 7.78 9.67 13.75; Si28 11.43 9.55 13.81; H159 7.76 7.69 17.39; C160 6.68 7.84 17.28; H161 6.46 8.90 17.33; H162 6.34 7.44 16.33; H163 6.17 7.31 18.09"}, "run_times": ["relaxations with the learned potential PET-MAD and D3(BJ) (163 atoms): 39 s on 8 vCPUs (AMD EPYC).", "search for the step's paths with the learned potential PET-MAD and D3(BJ) (163 atoms): 2,699 s on 16 vCPUs (AMD EPYC).", "r²SCAN+rVV10 relaxation in our DFT code, with the learned potential PET-MAD choosing the steps, 4 runs (158 to 163 atoms): 55 to 84 s each on 16 vCPUs (AMD EPYC).", "r²SCAN+rVV10 single point in our DFT code, with a search for lower electronic states, 8 runs (158 to 163 atoms): 77 to 838 s each on 16 vCPUs (AMD EPYC).", "r²SCAN+rVV10 search for saddles and their ends in our DFT code, with the learned potential PET-MAD choosing the steps (163 atoms): 705 s on 16 vCPUs (AMD EPYC).", "r²SCAN+rVV10 relaxation of a molecule in our DFT code, with the learned potential PET-MAD choosing the steps (5 atoms): 20 s on 8 vCPUs (Intel Xeon).", "r²SCAN+rVV10 single point of a molecule in our DFT code, with a search for lower electronic states (5 atoms): 18 s on 8 vCPUs (Intel Xeon).", "rev-vdW-DF2 single point of a molecule in our DFT code, with a search for lower electronic states (5 atoms): 15 s on 8 vCPUs (Intel Xeon).", "RPBE single point of a molecule in our DFT code, with a search for lower electronic states (5 atoms): 9 s on 8 vCPUs (Intel Xeon).", "HSE06-D3(BJ) single point of a molecule in our DFT code, with a search for lower electronic states (5 atoms): 17 s on 8 vCPUs (Intel Xeon).", "ωB97M-V single point of a molecule in our DFT code, with a search for lower electronic states (5 atoms): 41 s on 8 vCPUs (Intel Xeon).", "rev-vdW-DF2 single point in our DFT code, with a search for lower electronic states (163 atoms): 106 s on 16 vCPUs (AMD EPYC).", "RPBE single point in our DFT code, with a search for lower electronic states (163 atoms): 78 s on 16 vCPUs (AMD EPYC).", "HSE06-D3(BJ) single point in our DFT code, with a search for lower electronic states (163 atoms): 26 s on one H200.", "ωB97M-V single point in our DFT code, with a search for lower electronic states (163 atoms): 75 s on one H200.", "rev-vdW-DF2 single points on 3 structures in our DFT code, with a search for lower electronic states (163 atoms): 260 s on 16 vCPUs (AMD EPYC).", "RPBE single points on 3 structures in our DFT code, with a search for lower electronic states (163 atoms): 240 s on 16 vCPUs (AMD EPYC).", "HSE06-D3(BJ) single points on 3 structures in our DFT code, with a search for lower electronic states (163 atoms): 67 s on one H200.", "ωB97M-V single points on 3 structures in our DFT code, with a search for lower electronic states (163 atoms): 192 s on one H200.", "r²SCAN+rVV10 force constants by finite differences in our DFT code, 4 runs (158 to 163 atoms): 454 to 1,187 s each on 16 vCPUs (AMD EPYC).", "r²SCAN+rVV10 force constants by finite differences in our DFT code (5 atoms): 85 s on 8 vCPUs (Intel Xeon).", "single points of a molecule or a capped cluster in HSE06-D3(BJ), ωB97M-V, r²SCAN+rVV10, in a triple-zeta basis, in our DFT code, 5 runs (5 to 26 atoms): 6 to 63 s each on 8 vCPUs (Intel Xeon).", "CCSD(T) of a molecule or a capped cluster in a triple-zeta basis, with MP2 in a quadruple-zeta one, in our DFT code, 4 runs (21 to 26 atoms): 90 to 252 s each on 32 vCPUs (AMD EPYC, Intel Xeon).", "CCSD(T) of a molecule or a capped cluster in a triple-zeta basis, with MP2 in a quadruple-zeta one, in our DFT code (5 atoms): 10 s on 8 vCPUs (Intel Xeon)."]}